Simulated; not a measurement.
{"formula": "TlCaAsCl6", "space_group": "P312", "property": "band gap", "method": {"name": "HSE06, without phonons or spin–orbit coupling, but for the values that name the coupling", "program": "dft", "known_error": "In our tests on ten halides of Tl or Pb, HSE06 without spin–orbit coupling missed the measured gap by 0.3 eV on average, either way."}, "notes": ["HSE06's band edges were sought on its k-mesh, at points where the ground state's bands lie at or near their edges, and where its own levels pointed to a narrower gap. So a place that symmetry doesn't fix is usually taken from those bands, and is only rough.", "The change that spin–orbit coupling makes to the gap is from HSE06 made self-consistent with it.", "In our tests on five halides of Tl or Pb, HSE06's gap with the coupling was 0.4 to 1.0 eV narrower than the measured one.", "Coordinates of k are in the reciprocal axes of the conventional cell."], "structure": {"cell": {"a": 6.826, "c": 6.654}, "sites": [["Tl", "1a", 0, 0, 0], ["Ca", "1d", "1/3", "2/3", 0.5], ["As", "1f", "2/3", "1/3", 0.5], ["Cl", "6l", 0.3822, 0.0242, 0.7208]], "relaxed_in": "r²SCAN+rVV10", "starting_structure": "a calculated one from the Alexandria database"}, "values": {"band_gap_eV": 3.69, "gap_type": "indirect", "valence_top_at": "Γ", "conduction_bottom_at": "near k = (0.13, 0.13, 0.33)", "least_direct_gap_eV": 4.05, "least_direct_gap_at": "Γ", "band_gap_with_spin_orbit_eV": 3.46, "least_direct_gap_with_spin_orbit_eV": 3.92}, "ground_state": {"method": "r²SCAN+rVV10", "program": "dft", "energy_above_hull_meV_per_atom": 73, "band_gap_eV": 3.13, "band_gap_with_spin_orbit_eV": 2.91, "magnetic_order": "none"}, "run_times": {"this_property": ["HSE06 single point with band energies, 2 runs (9 atoms, 3×3×3 k-mesh): 9 s (bands at 2 k-points) and 27 s (bands at 7 k-points) on 16 vCPUs.", "HSE06+SOC single point with band energies (9 atoms, 3×3×3 k-mesh, bands at 2 k-points): 3.5 min on 16 vCPUs (Intel Xeon).", "Together these used 66 vCPU-minutes."]}}